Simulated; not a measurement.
{"property": "hyperfine couplings of a paramagnetic defect, as ESR and ENDOR would see them", "host": "zinc-blende GaAs", "formula": "GaAs", "defect": "Cu on a site of Ga next to N on a site of As", "symbol": "Cu_Ga–N_As", "charge": -1, "spin_S": "1/2", "method": "HSE06 in the plane-wave PAW program VASP 6.6.1 (a patched build), in a supercell at a fixed spin. The starting structure and the spin came from an earlier search over sites, shapes and spins, in r²SCAN and HSE06 in our DFT code.", "no_result": "Its calculation didn't finish. So it has no couplings here, which says nothing of the real defect's.", "run_times": ["an HSE06 relaxation and hyperfine couplings in VASP, with no result as it passed its time limit: 60,004 s on 32 vCPUs (AMD EPYC)."]}